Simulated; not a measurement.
{"formula": "Sr3AlSn3", "space_group": "C2/m", "property": "relaxed structure and formation energy", "method": {"name": "r²SCAN", "program": "dft", "known_error": "On alloys and other crystals with few anions or none in our tests, it missed measured formation enthalpies by 0.05 eV per atom and volumes by 1.5% on average. Its competing phases and elements may have used any of our builds. Put on one zero, their energies agreed within 0.13 meV per atom in nine of ten, but about one magnetic run in fifty ended in another state."}, "notes": ["A learned potential took the relaxation's first steps, and DFT finished it. No distortion of lower symmetry was looked for, except any that an order of spins or orbitals brings, so the crystal may be unstable against one.", "The values with spin–orbit coupling rest on a further run, with no atom moved. All the others leave it out.", "The hull is built from a list of measured and predicted phases of these elements, in the same method. Most of those were relaxed by a learned potential and then loosely by DFT, which in a few left the potential's cell as it was.", "The states at the Fermi level are averaged over about 0.1 eV.", "A label such as Sr1 counts that element's sites, in the structure's order.", "The formation energy is relative to fcc Sr (ferromagnetic in r²SCAN, unlike the real metal; the moments lower that metal by about 8 meV per Sr atom), fcc Al and grey Sn.", "Our list of phases has no other structure of this formula, so none was compared.", "r²SCAN puts grey tin, the reference for Sn, about 0.1 eV per atom too far below white tin, the metal (against the real difference in Mehl et al., arXiv:2010.07168). So a metal's formation energy can be about 0.1 eV too high for each Sn atom, as our fit to measured intermetallics also finds, with a wide scatter. That changes its energy above the hull only where elemental Sn is a competing phase."], "structure": {"cell": {"a": 12.226, "b": 4.935, "c": 15.638, "beta": 109.03}, "sites": [["Sr", "4i", 0.0195, 0, 0.3854], ["Sr", "4i", 0.103, 0, 0.9216], ["Sr", "4i", 0.2308, 0, 0.2288], ["Al", "4i", 0.2816, 0, 0.6077], ["Sn", "4i", 0.3375, 0, 0.4484], ["Sn", "4i", 0.3904, 0, 0.9232], ["Sn", "4i", 0.4783, 0, 0.7667]], "relaxed_in": "r²SCAN", "before_relaxation": {"source": "a calculated one from the Alexandria database", "space_group": "C2/m", "cell": {"a": 12.23, "b": 4.956, "c": 15.679, "beta": 109.14}, "sites": [["Sr", "4i", 0.0192, 0, 0.3839], ["Sr", "4i", 0.1035, 0, 0.9217], ["Sr", "4i", 0.2325, 0, 0.2294], ["Al", "4i", 0.2797, 0, 0.609], ["Sn", "4i", 0.342, 0, 0.4508], ["Sn", "4i", 0.3889, 0, 0.9234], ["Sn", "4i", 0.4788, 0, 0.7673]]}}, "values": {"formation_energy_eV_per_atom": -0.654, "energy_above_hull_meV_per_atom": 27, "cohesive_energy_eV_per_atom": 3.33, "band_gap_eV": 0.0, "states_at_fermi_level_per_eV_per_atom": 0.25, "unenhanced_sommerfeld_coefficient_mJ_per_K2_per_mol_of_atoms": 0.59, "density_g_per_cm3": 4.81, "volume_Å3_per_atom": 31.86, "magnetic_order": "none", "formation_energy_with_spin_orbit_eV_per_atom": -0.656, "band_gap_with_spin_orbit_eV": 0.0, "states_at_fermi_level_with_spin_orbit_per_eV_per_atom": 0.25, "dimensions_of_bonding": 3, "is_polar": false, "nearest_neighbours_Å": {"Al–Sn": 2.79, "Sn–Sn": 2.96, "Sr–Sn": 3.25}, "neighbours": {"Sr1": "7 Sn at 3.43 to 3.69 Å, 4 Al (2 at 3.44, 1 at 3.72 and 1 at 3.88 Å) and 4 Sr (1 at 3.77, 1 at 4.10 and 2 at 4.35 Å)", "Sr2": "7 Sn at 3.44 to 3.59 Å and 6 Sr at 3.99 to 4.39 Å", "Sr3": "6 Sn at 3.25 to 3.57 Å, 2 Al at 3.59 Å and 6 Sr at 3.99 to 4.35 Å", "Al": "4 Sn (1 at 2.79, 1 at 2.84 and 2 at 2.85 Å) and 6 Sr at 3.44 to 3.88 Å", "Sn1": "3 Al (1 at 2.79 and 2 at 2.85 Å) and 6 Sr at 3.25 to 3.69 Å", "Sn2": "2 Sn at 2.96 and 2.98 Å (101° apart) and 7 Sr at 3.41 to 3.59 Å", "Sn3": "1 Al at 2.84 Å, 1 Sn at 2.98 Å (Al–Sn–Sn 107°) and 7 Sr at 3.43 to 3.57 Å"}, "lowest_mixture_of_other_formulas": [{"formula": "SrSn", "space_group": "Cmcm", "share_of_atoms": 0.857, "formation_energy_eV_per_atom": -0.795, "structure_is_from": "the Materials Project"}, {"formula": "Al", "share_of_atoms": 0.143}], "energy_above_that_mixture_meV_per_atom": 27}, "notes_on_the_results": {"notes": ["No moments survive from a start with parallel spins.", "It has no gap, as the valence and conduction bands overlap, by at least 0.42 eV.", "With spin–orbit coupling it has no gap, as the valence and conduction bands overlap by at least 0.42 eV. Without it there is none, as they overlap by at least 0.42 eV. The two overlaps come from different k-points, so a change in them needn't all be the coupling's."]}, "run_times": {"relaxation_and_ground_state": ["The learned potential PET-MAD, first guess at the structure, which DFT may not use (14 atoms): 11 s on 4 vCPUs (AMD EPYC).", "r²SCAN single point (14 atoms, 25 k-points, spin-polarised): 43 s on 4 vCPUs (AMD EPYC).", "r²SCAN single point, 3 runs (14 atoms): from 8 s (98 k-points, light settings) to 15 s (225 k-points) on 16 vCPUs (AMD EPYC), summing to 37 s.", "r²SCAN relaxation (14 atoms, 108 k-points, 7 steps): 23 s on 16 vCPUs (AMD EPYC).", "r²SCAN single point with band energies, 3 runs (14 atoms, 120 k-points): from 12 s (bands at 15 k-points) to 30 s (bands at 144 k-points) on 16 vCPUs (AMD EPYC), summing to 55 s.", "r²SCAN single point with density of states (14 atoms, 54 k-points, 432-point k-mesh for the density of states): 18 s on 16 vCPUs (AMD EPYC).", "r²SCAN+SOC single point with density of states (14 atoms, 54 k-points, 432-point k-mesh for the density of states): 61 s on 16 vCPUs (AMD EPYC).", "r²SCAN+SOC single point with band energies (14 atoms, 54 k-points, bands at 14 k-points): 28 s on 16 vCPUs (AMD EPYC).", "Together these used 63 vCPU-minutes."]}}